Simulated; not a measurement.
{"formula": "Y5Ni2Bi", "space_group": "I4/mcm", "property": "surface energy and work function", "of": {"face": "(1 1 0)", "terminations": ["half a plane of Y, with Y2Bi2 at 1.03 Å beneath it as cut", "half a plane of Y, with Ni at 0.26 Å beneath it as cut"]}, "method": {"name": "r²SCAN on a slab", "program": "dft", "known_error": "In our r²SCAN tests, work functions were 0.2 eV too low on average and up to 0.7 (37 faces of 16 crystals), and five elements' mean surface energies within 21% of measurement; compounds' are untested."}, "notes": ["The slab has no spin, so any moment that Ni would take up at the face is left out.", "The surface stress is rough: in our test on one face of a metal, it went from 0.8 to 1.9 N/m with the mesh and the thickness.", "The cut leaves half of one plane on each side, and a face that ends in a whole plane can have very different values.", "The cut breaks 12.3 Y–Ni (2.86 to 3.02 Å), 9.5 Y–Y (3.39 to 3.43 Å) and 8.2 Y–Bi (3.31 Å) bonds per nm², for the two new faces together.", "The slab's two sides differ, so its energy and stress are their means, and any pair of numbers is in the order of the terminations.", "The slab is bare and stoichiometric. A learned potential (PET-OMat) chose its cut and starting positions, from which r²SCAN relaxed it, with its middle held. A reconstruction may have been missed, and no other thickness was tried.", "The values leave out spin–orbit coupling."], "structure": {"cell": {"a": 7.719, "c": 13.444}, "sites": [["Y", "4c", 0, 0, 0], ["Y", "16l", 0.1554, 0.6554, 0.1343], ["Ni", "8h", 0.3681, 0.8681, 0], ["Bi", "4a", 0, 0, 0.25]], "relaxed_in": "r²SCAN", "starting_structure": "a calculated one from the Materials Project", "slab": {"atoms": 64, "thickness_A": 10.9, "surface_cell": {"a": 10.92, "b": 13.44, "gamma": 90.0}}}, "values": {"mean_surface_energy_J_per_m2": 1.09, "work_function_eV": [3.2, 3.28], "mean_tensile_surface_stress_averaged_over_directions_N_per_m": 1.0, "outer_atoms_move_out_from_slab_middle_A": [{"Y": -0.45}, {"Y": -0.22}]}, "ground_state": {"method": "r²SCAN", "program": "dft", "energy_above_hull_meV_per_atom": 24, "magnetic_order": "none"}, "notes_on_the_results": {"notes": ["Another cut of this face gives 1.08 J/m², as the mean of its two sides."]}, "run_times": {"this_property": ["The learned potential PET-OMat, first guess at the structure, which DFT may not use (16 atoms): 13 s on 4 vCPUs (AMD EPYC).", "The learned potential PET-OMat, screening and relaxations of candidate slabs, 3 runs (at most 112 atoms): from 62 s (1 face) to 4.2 min (13 faces) on 16 vCPUs, summing to 6.6 min.", "r²SCAN relaxation in a fixed cell, 7 runs (cell with vacuum): from 35 s (32 atoms, 25 k-points, 4 steps) to 3.3 min (32 atoms, 25 k-points, 11 steps) on 16 vCPUs (AMD EPYC), summing to 16 min.", "r²SCAN single point, 13 runs: from 31 s (32 atoms, 49 k-points, cell with vacuum) to 2.6 min (64 atoms, 28 k-points, cell with vacuum) on 16 vCPUs (AMD EPYC), summing to 17 min.", "Together these used 11 vCPU-hours.", "These runs were for 7 cuts of its faces together."]}}